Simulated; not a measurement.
{"formula": "Li3Cd2AuO6", "space_group": "C2/m", "property": "band gap", "method": {"name": "HSE06, without phonons or spin–orbit coupling, but for the values that name the coupling", "program": "dft", "known_error": "In our one test on a compound with trivalent Cu, Ag or Au, the mixed-valent AgO, HSE06's gap was a few tenths of an eV narrower than the measured one, though it often overstates other metals' gaps between d levels."}, "notes": ["If this gap lies between the filled and the empty d levels of Au, excitations within that shell can absorb light far below it.", "The change that spin–orbit coupling makes to the gap is from HSE06 made self-consistent with it.", "Coordinates of k are in the reciprocal axes of the conventional cell."], "values": {"band_gap_eV": 3.0, "gap_type": "indirect", "valence_top_at": "zone-boundary point k = (0.5, 0.5, −0.5)", "conduction_bottom_at": "zone-boundary point k = (0, 1, 0.5)", "least_direct_gap_eV": 3.35, "least_direct_gap_at": "zone-boundary point k = (0.5, 0.5, −0.5)", "band_gap_with_spin_orbit_eV": 3.06, "least_direct_gap_with_spin_orbit_eV": 3.4}, "structure": {"cell": {"a": 5.498, "b": 9.874, "c": 5.198, "beta": 109.3}, "sites": [["Li", "2a", 0, 0, 0], ["Li", "4g", 0, 0.3694, 0], ["Cd", "4h", 0, 0.1711, 0.5], ["Au", "2d", 0, 0.5, 0.5], ["O", "4i", 0.2734, 0, 0.7344], ["O", "8j", 0.2195, 0.3566, 0.7464]], "relaxed_in": "r²SCAN", "starting_structure": "a calculated one from the Alexandria database"}, "ground_state": {"method": "r²SCAN", "program": "dft", "energy_above_hull_meV_per_atom": 43, "band_gap_eV": 1.85, "band_gap_with_spin_orbit_eV": 1.91, "magnetic_order": "none"}, "notes_on_the_results": {"notes": ["In hindsight, the test on AgO probably shows no error of HSE06's."]}, "run_times": {"this_property": ["HSE06 single point with band energies, 2 runs (12 atoms): 10 s (30 k-points, bands at 2 k-points) and 22 s (80 k-points, bands at 5 k-points) on 16 vCPUs (Intel Xeon).", "HSE06+SOC single point with band energies (12 atoms, 30 k-points, bands at 2 k-points): 68 s on 16 vCPUs (Intel Xeon).", "Together these used 27 vCPU-minutes."]}}